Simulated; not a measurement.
{"formula": "Ti3Co5", "space_group": "Cmmm", "property": "magnetic ground state among collinear orders", "method": {"name": "r²SCAN", "program": "dft", "known_error": "On metals of V to Ni other than oxides and halides in our tests, it told rightly whether a magnet has a net moment or is an antiferromagnet in 82 of 96, made strong magnets' net moments 14% too large on average, and gave moments to 13 of 22 that have no magnetic order. Its competing phases and elements may have used any of our builds. Put on one zero, their energies agreed within 0.13 meV per atom in nine of ten, but about one magnetic run in fifty ended in another state."}, "notes": ["The moments are spins alone, and a site's is that within a sphere whose radius is about 0.4 of its atom's shortest bond.", "A label such as Ti1 counts that element's sites, in the structure's order.", "The polarisation is averaged over about 0.1 eV.", "Moments that are too large can reverse the polarisation's sign, as they do in iron.", "r²SCAN puts the magnetic metals Cr, Fe and Co too low in energy beside many of their compounds, so one that has been made can seem unstable, most of all where that element is among its competing phases.", "In our tests r²SCAN made most magnetic metals' net moments too large, a few by over half. A weak moment can be several times too large, and even a large one may not be real."], "caution": "Some of these results are doubtful; see the notes after them.", "structure": {"cell": {"a": 5.907, "b": 8.23, "c": 4.143}, "sites": [["Ti", "2a", 0, 0, 0], ["Ti", "4j", 0, 0.2673, 0.5], ["Co", "2b", 0.5, 0, 0], ["Co", "4e", 0.25, 0.25, 0], ["Co", "4h", 0.2361, 0, 0.5]], "relaxed_in": "r²SCAN", "starting_structure": "a calculated one from the Alexandria database"}, "values": {"magnetic_order": "ferromagnetic", "kind_of_order_is_decided_in_this_method": true, "net_moment_μB_per_formula_unit": 5.09, "magnetisation_T": 0.59, "site_moments_μB": {"Ti1": -0.27, "Ti2": -0.36, "Co1": 1.93, "Co2": 1.35, "Co3": 1.28}, "spin_polarisation_at_fermi_level_percent": 54, "list_of_orders": [{"order": "parallel spins", "energy_meV_per_magnetic_atom": 0}, {"order": "spins opposed in half of the Co1–Co2 pairs at 2.53 Å, half of the Co1–Co3 pairs at 2.59 Å and none of the Co3–Co3 pairs at 2.79 Å", "energy_meV_per_magnetic_atom": 58}, {"order": "spins opposed in half of the Co1–Co2 pairs at 2.53 Å, half of the Co1–Co3 pairs at 2.59 Å and all of the Co3–Co3 pairs at 2.79 Å", "energy_meV_per_magnetic_atom": 60}, {"order": "spins opposed in all of the Co1–Co2 pairs at 2.53 Å, none of the Co1–Co3 pairs at 2.59 Å and none of the Co3–Co3 pairs at 2.79 Å", "energy_meV_per_magnetic_atom": 109}]}, "ground_state": {"method": "r²SCAN", "program": "dft", "energy_above_hull_meV_per_atom": 28}, "notes_on_the_results": {"notes": ["By their coarse meshes of k-points, the list's energies can be several meV off.", "The opposed moments on Ti are too small to count in the order's name, and over 0.5 μB they would make it ferrimagnetic.", "This is the lowest state found from 23 collinear starts. The list's distances and energies, per Co, are from rougher runs with fewer k-points, on the structure relaxed from parallel spins. With the two compared states relaxed and with the full k-points, the best other state lies 38 meV per Co higher. The list leaves out further states, from +61 up.", "The best other state, which lay at +58 meV per Co in the rougher runs, has relaxed into a structure that differs from the ground state's by a strain of up to 3.6% and shifts of up to 0.06 Å. A start with parallel spins that is relaxed from there reaches no clearly lower form."]}}